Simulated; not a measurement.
{"series": "Permittivity and gap: a (hkl) superlattice of perovskite SrTiO₃ and CaTiO₃, with 2 and 2 planes of cations in turn, stress-free", "what_changes": "the layers' plane", "about": "These values are gathered from the members' own records, and the series may have further members that aren't given here. A pair of members is compared in the methods that have both. The methods disagree on it if two put it in opposite orders, each by more than any stated margin, and it's otherwise too close to tell if one is within that margin. Signs are counted likewise. A percentage is null where the mean size is within the margin. Agreement between methods doesn't show that they're right.", "quantities": [{"quantity": "1000 over the static permittivity normal to the layers", "methods_and_checks": ["DFT in VASP at 0 K, in small ordered cells, from structures that the learned potential PET-MAD proposed. Each functional has its own relaxations. A ferroelectric cell's permittivity is that of one frozen domain. So a dopant or strain that makes it more polar can lower it here, and yet raise it at room temperature, by bringing the Curie point nearer. No such permittivity has a check against measurements. Of the checks against measurements that bear on such cells, r²SCAN+rVV10 passed 2 and missed 2, as the members' records say. None was of a superlattice. Undoped SrTiO₃ is slightly ferroelectric here in r²SCAN+rVV10 and PBEsol, but not in the LDA, so a change that undoes this can raise its permittivity. The real crystal isn't polar even when cold, because of its ions' quantum motion, which is left out here."], "members": [{"note": "By formal charges, its ions' shifts give a polarisation in µC/cm² of 4.6 in r²SCAN+rVV10, 5.2 in PBEsol and 3.1 in the LDA. Its own record lists a doubt.", "r²SCAN+rVV10": 3.2, "PBEsol": 2.4, "LDA": 4.7}, {"note": "Its own record lists a doubt.", "r²SCAN+rVV10": 1.5, "PBEsol": 0.5, "LDA": 3.9}, {"note": "By formal charges, its ions' shifts give a polarisation in µC/cm² of 2.8 in r²SCAN+rVV10, 7.4 in PBEsol and 0 in the LDA. Its own record lists a doubt.", "r²SCAN+rVV10": 0.4, "PBEsol": 1.5, "LDA": 3.1}]}, {"quantity": "1000 over the mean static permittivity", "methods_and_checks": ["DFT in VASP at 0 K, in small ordered cells, from structures that the learned potential PET-MAD proposed. Each functional has its own relaxations. A ferroelectric cell's permittivity is that of one frozen domain. So a dopant or strain that makes it more polar can lower it here, and yet raise it at room temperature, by bringing the Curie point nearer. No such permittivity has a check against measurements. Of the checks against measurements that bear on such cells, r²SCAN+rVV10 passed 2 and missed 2, as the members' records say. None was of a superlattice. Undoped SrTiO₃ is slightly ferroelectric here in r²SCAN+rVV10 and PBEsol, but not in the LDA, so a change that undoes this can raise its permittivity. The real crystal isn't polar even when cold, because of its ions' quantum motion, which is left out here."], "members": [{"note": "By formal charges, its ions' shifts give a polarisation in µC/cm² of 4.6 in r²SCAN+rVV10, 5.2 in PBEsol and 3.1 in the LDA. Its own record lists a doubt.", "r²SCAN+rVV10": 5.5, "PBEsol": 4.6, "LDA": 6.3}, {"note": "Its own record lists a doubt.", "r²SCAN+rVV10": 2.0, "PBEsol": 0.9, "LDA": 3.8}, {"note": "By formal charges, its ions' shifts give a polarisation in µC/cm² of 2.8 in r²SCAN+rVV10, 7.4 in PBEsol and 0 in the LDA. Its own record lists a doubt.", "r²SCAN+rVV10": 0.7, "PBEsol": 1.3, "LDA": 3.5}]}, {"quantity": "the permittivity between fields of ±1 MV/cm normal to the layers", "methods_and_checks": ["DFT in VASP at 0 K, in small ordered cells, from structures that the learned potential PET-MAD proposed. Each functional has its own relaxations. Of the checks against measurements that bear on such cells, r²SCAN+rVV10 passed none and missed 1, as the members' records say. None was of a superlattice."], "members": [{"note": "Its own record lists a doubt.", "r²SCAN+rVV10": 179.0, "PBEsol": 192.0, "LDA": 154.0}, {"note": "Its own record lists a doubt.", "r²SCAN+rVV10": 234.0, "PBEsol": 251.0, "LDA": 178.0}, {"note": "The field switches it in r²SCAN+rVV10 and PBEsol. Its own record lists a doubt.", "r²SCAN+rVV10": 282.0, "PBEsol": 303.0, "LDA": 207.0}]}, {"quantity": "the gap, in eV", "methods_and_checks": ["DFT in VASP at 0 K, in small ordered cells, from structures that the learned potential PET-MAD proposed. Each functional has its own relaxations, but for the hybrids and any G₀W₀, which are on the r²SCAN+rVV10 structures. Of the checks against measurements that bear on such cells, HSE06 passed 1 and missed none, as the members' records say. None was of a superlattice."], "members": [{"note": "Its own record lists a doubt.", "r²SCAN+rVV10": 2.48, "PBEsol": 2.08, "LDA": 2.09, "HSE06": 3.61, "dielectric-dependent hybrid": 3.54}, {"note": "Its own record lists a doubt.", "r²SCAN+rVV10": 2.64, "PBEsol": 2.26, "LDA": 2.28, "HSE06": 3.79, "dielectric-dependent hybrid": 3.7}, {"note": "Its own record lists a doubt.", "r²SCAN+rVV10": 2.62, "PBEsol": 2.26, "LDA": 2.25, "HSE06": 3.76, "dielectric-dependent hybrid": 3.66}]}]}